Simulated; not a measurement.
{"formula": "Lu2WO6", "space_group": "P2_12_12_1", "property": "band gap", "method": {"name": "HSE06, without phonons or spin–orbit coupling, but for the values that name the coupling", "program": "dft"}, "notes": ["HSE06's band edges were sought on its k-mesh, at points where the ground state's bands lie at or near their edges, and where its own levels pointed to a narrower gap. So a place that symmetry doesn't fix is usually taken from those bands, and is only rough.", "The change that spin–orbit coupling makes to the gap is from HSE06 made self-consistent with it.", "HSE06's band edges weren't searched for again with the coupling, so its gap with that may really be narrower.", "Coordinates of k are in the reciprocal axes of the conventional cell."], "caution": "The crystal's structure or ground state is in some doubt; see the notes after the results.", "structure": {"cell": {"a": 5.135, "b": 8.94, "c": 9.753}, "sites": [["Lu", "4a", 0.0147, 0.1038, 0.4674], ["Lu", "4a", 0.04, 0.2194, 0.8736], ["W", "4a", 0.0376, 0.4948, 0.3448], ["O", "4a", 0.09, 0.8421, 0.032], ["O", "4a", 0.1778, 0.6381, 0.8182], ["O", "4a", 0.1776, 0.9543, 0.302], ["O", "4a", 0.1975, 0.6412, 0.2345], ["O", "4a", 0.2345, 0.1155, 0.0699], ["O", "4a", 0.2468, 0.5896, 0.4955]], "relaxed_in": "r²SCAN", "starting_structure": "a calculated one from the Alexandria database"}, "values": {"band_gap_eV": 4.99, "gap_type": "indirect, but nearly direct", "valence_top_at": "zone-boundary point k = (0, 0.5, 0)", "conduction_bottom_at": "zone-boundary point k = (0, 0.5, 0.5)", "least_direct_gap_eV": 5.01, "least_direct_gap_at": "near k = (0, 0.42, 0.21)", "band_gap_with_spin_orbit_eV": 4.89, "gap_type_with_spin_orbit": "direct, or nearly so", "least_direct_gap_with_spin_orbit_eV": 4.89}, "ground_state": {"method": "r²SCAN", "program": "dft", "energy_above_hull_meV_per_atom": 25, "band_gap_eV": 3.83, "band_gap_with_spin_orbit_eV": 3.68, "magnetic_order": "none"}, "notes_on_the_results": {"notes": ["The remaining notes are on the crystal's structure and ground state.", "The crystal lies 25 meV per atom above another structure of this formula, a measured one (COD 7712111) in space group P2/c.", "The ground state's band edges weren't searched for again with spin–orbit coupling, so its gap with that may be too wide."], "on_the_method": {"known_error": "In our tests on 35 oxides of early transition metals to which it gave over 4 eV, HSE06's gap was always wider than the measured one, mostly an edge of absorption, by 1.0 eV on average."}}, "run_times": {"this_property": ["HSE06 single point with band energies, 2 runs (36 atoms): 47 s (8 k-points, bands at 2 k-points) and 89 s (18 k-points, bands at 7 k-points) on 16 vCPUs (AMD EPYC).", "HSE06+SOC single point with band energies (36 atoms, 8 k-points, bands at 2 k-points): 4.4 min on 32 vCPUs (AMD EPYC).", "Together these used 3.0 vCPU-hours."]}}